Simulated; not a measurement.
{"material": "Ti₅Ge₃ on AlN(0001)", "family": "contacts to nitride semiconductors", "design": {"semiconductor": "AlN", "face": "(0001)", "contact": "Ti5Ge3"}, "name": "Ti₅Ge₃ on AlN(0001)", "semiconductor": "AlN", "semiconductor_face": "(0001)", "contact": "Ti5Ge3", "contact_structure": "Mn₅Si₃ type", "contact_space_group": "P6_3/mcm", "spin": "none, so any magnetic order is left out", "terminating_element": null, "segregated_element": null, "method": "Periodic cells of alternating semiconductor and contact, each with two interfaces and its own orientation of the contact, which takes the strain. The learned potential PET-MAD chose each cell's endings and arrangement. Our DFT code then relaxed all but the semiconductor's middle in r²SCAN (PAW, 480 eV). A barrier joins r²SCAN's Fermi level to the bulk's HSE06 band edges through the electrostatic potential in that middle, with spin–orbit coupling in the valence edge. It is the named face's, and the interface energy is the mean of that face's and the opposite one's. The interface energy is against the bulk semiconductor and the strained contact, whose strain energy is the learned potential's, at the chemical potentials given, which are in the middle of any range that is left free, and against the pure element for any added atoms. That with no reservoir has each cell at the potentials that favour it least, of those that the two crystals allow. A relaxation has settled once its forces are under 0.12 eV/Å and the next step promises under 0.03 eV, or once they are under 0.35 eV/Å and two steps have gained under 0.03 eV.", "check_against_measurements": {"summary": "This method failed its comparison with measurements on such contacts. Against published electron barriers of 13 contacts on GaN and AlN, it was 1.16 eV off (root mean square), though studies of n-type and p-type layers differ by more than that among themselves. Within one study, the difference between two contacts was 1.00 eV off, which is worse than the 0.42 eV of predicting none. AlGaN₂, BN, most compounds and interface energies are unchecked. That comparison came before the search was made to favour stoichiometric faces, and a rerun of most of its cases was still worse than predicting none. The calculated gaps of GaN and AlN are 3.15 and 5.61 eV, against a measured 3.43 (Liu et al., MRS Proceedings) and 6.02 (Physical Review B 82, 075208, 2010). So these values are this method's, and aren't known to be a real contact's.", "properties": {}}, "notes": ["with one cell, the barrier is that of the arrangement found, and another search could give a different one", "on this polar face the barrier is rough, as the potential's slope in the semiconductor's middle is followed in a straight line to the face", "every interface is clean and at 0 K; the search lets the outer 3 to 4 Å of each crystal mix, which for a reactive metal can take up most or all of the contact, as that may be only 11 Å thick", "the search is short and can miss the lowest arrangement, and the barriers have no image lowering or band bending", "the k-mesh is shifted to leave out the zone's centre, so states at a band's very edge aren't sampled; a negative barrier means that the Fermi level lies in the band, and its size is rough", "VASP supplied the band edges' small steps from the k-mesh to the true extrema, and the spin–orbit shift", "in choosing the cells, any more or less N than a stoichiometric face has was priced at whichever end of the semiconductor's range of chemical potentials favours it least", "the search could add or remove outer atoms, so the element that meets the contact needn't be the one that usually ends this face"], "electron_barrier_eV": 2.09, "hole_barrier_eV": 3.52, "hse06_band_gap_eV": 5.61, "interface_energy_J_per_m2": 2.45, "interface_energy_with_no_reservoir_J_per_m2": 2.45, "values_are": "means over the cells", "cells_without_a_result": 0, "barrier_standard_error_eV": 0.27, "barrier_standard_error_is": "from the 0.27 eV by which such a contact's cells usually scatter", "chemical_potentials_against_the_elements_eV": {"Al": -1.63, "N": -1.63, "Ti": -0.61, "Ge": -1.01}, "cells": [{"contact_face": "(11-20)", "contact_strains_percent": [3.5, -5.0], "area_angstrom2": 66.8, "formula": "Al72Ge24N72Ti40", "electron_barrier_eV": 2.09, "hole_barrier_eV": 3.52, "interface_energy_J_per_m2": 2.45, "rough_electron_barrier_at_the_opposite_face_eV": 2.69, "k_mesh": [6, 2, 1], "largest_force_eV_per_angstrom": 0.057, "relaxation_settled": true, "thickest_mixed_layer_angstrom": 0.0, "contact_atoms": 64, "contact_atoms_over_3.6_angstrom_from_the_semiconductors": 45, "structure_from_the_learned_potential": {"lattice_angstrom": [[0.0, 5.38, 0.0], [-12.424, 0.0, 0.0], [-3.115, -2.102, 38.415]], "species": ["Ti", "Ti", "Ge", "Ge", "Ge", "Ti", "Ti", "Ge", "Ge", "Ge", "Ti", "Ti", "Ti", "Ti", "Ti", "Ti", "N", "N", "N", "N", "N", "N", "N", "N", "Al", "Al", "Al", "Al", "Al", "Al", "Al", "Al", "N", "N", "N", "N", "N", "N", "N", "N", "Al", "Al", "Al", "Al", "Al", "Al", "Al", "Al", "N", "N", "N", "N", "N", "N", "N", "N", "Al", "Al", "Al", "Al", "Al", "Al", "Al", "Al", "N", "N", "N", "N", "N", "N", "N", "N", "Al", "Al", "Al", "Al", "Al", "Al", "Al", "Al", "N", "N", "N", "N", "N", "N", "N", "N", "Al", "Al", "Al", "Al", "Al", "Al", "Al", "Al", "N", "N", "N", "N", "N", "N", "N", "N", "Al", "Al", "Al", "Al", "Al", "Al", "Al", "Al", "N", "N", "N", "N", "N", "N", "N", "N", "Al", "Al", "Al", "Al", "Al", "Al", "Al", "Al", "N", "N", "N", "N", "N", "N", "N", "N", "Al", "Al", "Al", "Al", "Al", "Al", "Al", "Al", "N", "N", "N", "N", "N", "N", "N", "N", "Al", "Al", "Al", "Al", "Al", "Al", "Al", "Al", "Ge", "Ti", "Ti", "Ge", "Ge", "Ti", "Ti", "Ge", "Ge", "Ti", "Ti", "Ge", "Ti", "Ti", "Ti", "Ti", "Ge", "Ti", "Ti", "Ge", "Ge", "Ti", "Ti", "Ge", "Ge", "Ti", "Ti", "Ge", "Ti", "Ti", "Ti", "Ti", "Ge", "Ti", "Ti", "Ge", "Ge", "Ti", "Ti", "Ge", "Ge", "Ti", "Ti", "Ge", "Ti", "Ti", "Ti", "Ti"], "cartesian_positions_angstrom": [[-4.66, 4.823, -14.865], [-1.538, 4.821, -14.866], [-9.312, 2.229, -14.551], [-5.573, 2.014, -14.141], [-0.628, 2.018, -14.139], [-3.1, 1.977, -13.861], [-9.31, 4.885, -13.691], [-11.785, 4.969, -13.274], [-6.836, 4.963, -13.274], [-3.099, 4.512, -12.942], [-10.92, 2.261, -12.46], [-7.7, 2.253, -12.459], [-5.2, 3.393, -11.992], [-0.991, 3.401, -11.987], [-4.765, 0.738, -11.816], [-1.44, 0.743, -11.817], [-10.911, 2.649, -10.444], [-7.723, 2.647, -10.443], [-9.318, 0.0, -10.379], [-0.152, 5.355, -10.266], [-6.061, 5.356, -10.264], [-1.54, 2.666, -10.2], [-4.668, 2.666, -10.199], [-3.107, 0.102, -10.19], [-10.876, 4.498, -9.854], [-7.76, 4.497, -9.855], [-9.317, 1.752, -9.786], [-6.248, 1.763, -9.62], [-12.386, 1.762, -9.619], [-3.104, 1.842, -9.552], [-1.623, 4.485, -9.509], [-4.591, 4.485, -9.508], [-10.883, 4.475, -7.895], [-7.753, 4.476, -7.895], [-9.318, 1.809, -7.88], [-6.225, 1.79, -7.765], [-12.41, 1.789, -7.765], [-3.106, 1.807, -7.696], [-4.643, 4.474, -7.684], [-1.569, 4.474, -7.685], [-9.318, 5.375, -7.279], [-10.849, 2.707, -7.208], [-7.787, 2.708, -7.208], [-12.392, 5.366, -7.172], [-6.244, 5.367, -7.172], [-1.537, 2.678, -7.108], [-4.676, 2.678, -7.108], [-3.106, 0.011, -7.084], [-9.318, 0.001, -5.347], [-10.861, 2.695, -5.31], [-6.227, 5.376, -5.285], [-7.775, 2.695, -5.31], [-3.106, 5.381, -5.229], [-4.669, 2.683, -5.244], [0.014, -0.003, -5.285], [-1.543, 2.684, -5.245], [-10.857, 4.484, -4.685], [0.017, 1.79, -4.672], [-7.779, 4.483, -4.685], [-9.318, 1.787, -4.694], [-4.672, 4.484, -4.661], [-6.23, 1.79, -4.672], [-1.541, 4.484, -4.661], [-3.106, 1.797, -4.65], [-10.871, 4.483, -2.781], [0.0, 1.793, -2.781], [-7.765, 4.483, -2.781], [-9.318, 1.793, -2.781], [-4.659, 4.483, -2.781], [-6.212, 1.793, -2.781], [-1.553, 4.483, -2.781], [-3.106, 1.793, -2.781], [-9.318, 0.0, -2.193], [-10.871, 2.69, -2.193], [-6.212, 5.38, -2.193], [-7.765, 2.69, -2.193], [-3.106, 5.38, -2.193], [-4.659, 2.69, -2.193], [0.0, 0.0, -2.193], [-1.553, 2.69, -2.193], [-9.318, 0.0, -0.294], [-10.871, 2.69, -0.294], [-6.212, 5.38, -0.294], [-7.765, 2.69, -0.294], [-3.106, 5.38, -0.294], [-4.659, 2.69, -0.294], [0.0, 0.0, -0.294], [-1.553, 2.69, -0.294], [-10.871, 4.483, 0.294], [0.0, 1.793, 0.294], [-7.765, 4.483, 0.294], [-9.318, 1.793, 0.294], [-4.659, 4.483, 0.294], [-6.212, 1.793, 0.294], [-1.553, 4.483, 0.294], [-3.106, 1.793, 0.294], [-10.871, 4.483, 2.193], [0.0, 1.793, 2.193], [-7.765, 4.483, 2.193], [-9.318, 1.793, 2.193], [-4.659, 4.483, 2.193], [-6.212, 1.793, 2.193], [-1.553, 4.483, 2.193], [-3.106, 1.793, 2.193], [-9.318, 0.0, 2.781], [-10.871, 2.69, 2.781], [-6.212, 5.38, 2.781], [-7.765, 2.69, 2.781], [-3.106, 5.38, 2.781], [-4.659, 2.69, 2.781], [0.0, 0.0, 2.781], [-1.553, 2.69, 2.781], [-9.332, 0.004, 4.694], [-10.878, 2.693, 4.701], [-6.212, 5.376, 4.695], [-7.776, 2.681, 4.679], [-3.092, 5.383, 4.694], [-4.648, 2.681, 4.68], [0.0, 0.009, 4.715], [-1.546, 2.693, 4.701], [-10.877, 4.48, 5.278], [-0.0, 1.803, 5.292], [-7.782, 4.474, 5.226], [-9.33, 1.796, 5.266], [-4.642, 4.474, 5.226], [-6.212, 1.805, 5.232], [-1.546, 4.48, 5.278], [-3.093, 1.796, 5.266], [-7.786, 4.463, 7.122], [-4.636, 4.464, 7.121], [-6.212, 1.814, 7.142], [-1.548, 4.476, 7.212], [-10.874, 4.476, 7.212], [-3.091, 1.8, 7.2], [-9.331, 1.8, 7.201], [0.0, 1.816, 7.247], [-6.211, 5.366, 7.574], [-3.115, 5.376, 7.717], [-9.308, 5.376, 7.717], [0.001, 0.008, 7.757], [-4.656, 2.691, 7.718], [-7.767, 2.69, 7.719], [-1.56, 2.7, 7.813], [-10.863, 2.7, 7.813], [-6.213, 5.341, 9.419], [-3.156, 5.368, 9.631], [-9.268, 5.367, 9.631], [-0.0, 0.024, 9.67], [-4.672, 2.678, 9.69], [-7.754, 2.678, 9.694], [-10.833, 2.714, 9.839], [-1.59, 2.713, 9.84], [-6.212, 1.695, 10.116], [-4.726, 4.49, 10.179], [-7.699, 4.489, 10.18], [-10.853, 4.578, 10.286], [-1.572, 4.578, 10.288], [-3.168, 1.738, 10.295], [-9.259, 1.736, 10.298], [-0.0, 1.767, 10.342], [-6.22, 0.108, 12.195], [-1.514, 2.751, 12.374], [-10.912, 2.754, 12.378], [-9.939, 0.15, 12.66], [-2.495, 0.149, 12.661], [-6.216, 2.813, 12.93], [-0.004, 0.094, 13.177], [-3.831, 2.753, 13.562], [-8.6, 2.757, 13.566], [-7.726, 0.056, 14.254], [-4.709, 0.05, 14.254], [-0.005, 2.806, 14.342], [-10.289, 4.128, 15.047], [-2.143, 4.126, 15.048], [-10.312, 1.429, 15.062], [-2.118, 1.426, 15.061], [-0.003, 0.08, 15.915], [-4.735, 2.762, 15.964], [-7.696, 2.768, 15.968], [-3.758, 0.086, 16.63], [-8.674, 0.085, 16.632], [-0.002, 2.779, 16.965], [-6.215, 0.089, 17.094], [-2.463, 2.781, 17.376], [-9.967, 2.782, 17.377], [-10.938, 0.084, 18.033], [-1.49, 0.088, 18.032], [-6.215, 2.778, 18.065], [-8.322, 1.426, 18.924], [-4.112, 4.124, 18.93], [-4.108, 1.427, 18.923], [-8.317, 4.124, 18.932], [-6.214, 0.097, 19.79], [-10.956, 2.763, 19.799], [-1.474, 2.767, 19.8], [-10.006, 0.087, 20.464], [-2.424, 0.086, 20.465], [-6.214, 2.794, 20.76], [-0.002, 0.047, 21.06], [-8.716, 2.77, 21.202], [-3.715, 2.771, 21.202], [-4.678, 0.086, 21.845], [-7.749, 0.089, 21.842], [-0.004, 2.697, 21.928], [-2.1, 1.412, 22.846], [-10.43, 4.102, 22.778], [-10.331, 1.412, 22.847], [-2.001, 4.102, 22.778]]}, "structure_relaxed_in_r2scan": {"lattice_angstrom": [[0.0, 5.38, 0.0], [-12.424, 0.0, 0.0], [-3.113, -2.093, 38.386]], "species": ["Ti", "Ti", "Ge", "Ge", "Ge", "Ti", "Ti", "Ge", "Ge", "Ge", "Ti", "Ti", "Ti", "Ti", "Ti", "Ti", "N", "N", "N", "N", "N", "N", "N", "N", "Al", "Al", "Al", "Al", "Al", "Al", "Al", "Al", "N", "N", "N", "N", "N", "N", "N", "N", "Al", "Al", "Al", "Al", "Al", "Al", "Al", "Al", "N", "N", "N", "N", "N", "N", "N", "N", "Al", "Al", "Al", "Al", "Al", "Al", "Al", "Al", "N", "N", "N", "N", "N", "N", "N", "N", "Al", "Al", "Al", "Al", "Al", "Al", "Al", "Al", "N", "N", "N", "N", "N", "N", "N", "N", "Al", "Al", "Al", "Al", "Al", "Al", "Al", "Al", "N", "N", "N", "N", "N", "N", "N", "N", "Al", "Al", "Al", "Al", "Al", "Al", "Al", "Al", "N", "N", "N", "N", "N", "N", "N", "N", "Al", "Al", "Al", "Al", "Al", "Al", "Al", "Al", "N", "N", "N", "N", "N", "N", "N", "N", "Al", "Al", "Al", "Al", "Al", "Al", "Al", "Al", "N", "N", "N", "N", "N", "N", "N", "N", "Al", "Al", "Al", "Al", "Al", "Al", "Al", "Al", "Ge", "Ti", "Ti", "Ge", "Ge", "Ti", "Ti", "Ge", "Ge", "Ti", "Ti", "Ge", "Ti", "Ti", "Ti", "Ti", "Ge", "Ti", "Ti", "Ge", "Ge", "Ti", "Ti", "Ge", "Ge", "Ti", "Ti", "Ge", "Ti", "Ti", "Ti", "Ti", "Ge", "Ti", "Ti", "Ge", "Ge", "Ti", "Ti", "Ge", "Ge", "Ti", "Ti", "Ge", "Ti", "Ti", "Ti", "Ti"], "cartesian_positions_angstrom": [[-4.633, 4.789, -14.858], [-1.568, 4.794, -14.858], [-9.313, 2.189, -14.54], [-5.556, 1.997, -14.151], [-0.647, 2.001, -14.149], [-3.102, 1.954, -13.817], [-9.313, 4.858, -13.778], [-11.797, 4.963, -13.27], [-6.828, 4.956, -13.27], [-3.1, 4.508, -12.926], [-10.956, 2.269, -12.467], [-7.67, 2.269, -12.464], [-5.204, 3.371, -11.979], [-0.989, 3.379, -11.976], [-4.79, 0.73, -11.823], [-1.419, 0.737, -11.822], [-10.915, 2.656, -10.446], [-7.721, 2.657, -10.446], [-9.318, -0.012, -10.292], [-0.14, 5.359, -10.215], [-6.073, 5.362, -10.213], [-1.534, 2.682, -10.152], [-4.676, 2.685, -10.15], [-3.107, 0.089, -10.127], [-10.884, 4.494, -9.846], [-7.751, 4.495, -9.847], [-9.317, 1.759, -9.812], [-6.252, 1.768, -9.624], [-12.383, 1.766, -9.624], [-3.105, 1.84, -9.562], [-1.616, 4.493, -9.504], [-4.598, 4.494, -9.502], [-10.886, 4.47, -7.856], [-7.749, 4.47, -7.856], [-9.318, 1.817, -7.864], [-6.23, 1.793, -7.741], [-12.405, 1.791, -7.741], [-3.106, 1.811, -7.675], [-4.646, 4.479, -7.654], [-1.567, 4.478, -7.655], [-9.317, 5.377, -7.303], [-10.847, 2.706, -7.206], [-7.789, 2.706, -7.206], [-12.392, 5.368, -7.177], [-6.244, 5.369, -7.177], [-1.535, 2.68, -7.118], [-4.676, 2.68, -7.117], [-3.106, 0.016, -7.094], [-9.318, 0.004, -5.338], [-10.859, 2.695, -5.292], [-6.227, 5.379, -5.27], [-7.776, 2.696, -5.292], [-3.106, 5.382, -5.219], [-4.67, 2.683, -5.234], [0.015, -0.001, -5.271], [-1.542, 2.683, -5.235], [-10.855, 4.486, -4.697], [0.018, 1.792, -4.682], [-7.781, 4.486, -4.697], [-9.318, 1.786, -4.702], [-4.672, 4.485, -4.674], [-6.23, 1.792, -4.682], [-1.54, 4.484, -4.674], [-3.106, 1.797, -4.662], [-10.871, 4.483, -2.781], [0.0, 1.793, -2.781], [-7.765, 4.483, -2.781], [-9.318, 1.793, -2.781], [-4.659, 4.483, -2.781], [-6.212, 1.793, -2.781], [-1.553, 4.483, -2.781], [-3.106, 1.793, -2.781], [-9.318, 0.0, -2.193], [-10.871, 2.69, -2.193], [-6.212, 5.38, -2.193], [-7.765, 2.69, -2.193], [-3.106, 5.38, -2.193], [-4.659, 2.69, -2.193], [0.0, 0.0, -2.193], [-1.553, 2.69, -2.193], [-9.318, 0.0, -0.294], [-10.871, 2.69, -0.294], [-6.212, 5.38, -0.294], [-7.765, 2.69, -0.294], [-3.106, 5.38, -0.294], [-4.659, 2.69, -0.294], [0.0, 0.0, -0.294], [-1.553, 2.69, -0.294], [-10.871, 4.483, 0.294], [0.0, 1.793, 0.294], [-7.765, 4.483, 0.294], [-9.318, 1.793, 0.294], [-4.659, 4.483, 0.294], [-6.212, 1.793, 0.294], [-1.553, 4.483, 0.294], [-3.106, 1.793, 0.294], [-10.871, 4.483, 2.193], [0.0, 1.793, 2.193], [-7.765, 4.483, 2.193], [-9.318, 1.793, 2.193], [-4.659, 4.483, 2.193], [-6.212, 1.793, 2.193], [-1.553, 4.483, 2.193], [-3.106, 1.793, 2.193], [-9.318, 0.0, 2.781], [-10.871, 2.69, 2.781], [-6.212, 5.38, 2.781], [-7.765, 2.69, 2.781], [-3.106, 5.38, 2.781], [-4.659, 2.69, 2.781], [0.0, 0.0, 2.781], [-1.553, 2.69, 2.781], [-9.329, 0.005, 4.683], [-10.876, 2.695, 4.69], [-6.212, 5.378, 4.68], [-7.775, 2.685, 4.671], [-3.095, 5.385, 4.683], [-4.649, 2.685, 4.671], [-0.0, 0.01, 4.707], [-1.548, 2.694, 4.69], [-10.873, 4.481, 5.288], [-0.0, 1.808, 5.301], [-7.778, 4.478, 5.242], [-9.329, 1.797, 5.277], [-4.646, 4.478, 5.242], [-6.212, 1.805, 5.242], [-1.551, 4.481, 5.288], [-3.095, 1.797, 5.277], [-7.781, 4.472, 7.125], [-4.643, 4.472, 7.125], [-6.212, 1.814, 7.13], [-1.555, 4.479, 7.202], [-10.869, 4.479, 7.202], [-3.092, 1.798, 7.189], [-9.333, 1.798, 7.189], [-0.0, 1.824, 7.231], [-6.212, 5.377, 7.63], [-3.12, 5.378, 7.758], [-9.304, 5.378, 7.758], [-0.0, 0.011, 7.76], [-4.657, 2.692, 7.743], [-7.767, 2.692, 7.743], [-1.565, 2.701, 7.839], [-10.859, 2.701, 7.839], [-6.212, 5.374, 9.464], [-3.151, 5.365, 9.652], [-9.273, 5.366, 9.652], [-0.0, 0.03, 9.635], [-4.663, 2.682, 9.66], [-7.762, 2.683, 9.659], [-10.834, 2.708, 9.821], [-1.591, 2.708, 9.82], [-6.212, 1.747, 10.196], [-4.73, 4.481, 10.225], [-7.694, 4.481, 10.225], [-10.875, 4.576, 10.315], [-1.549, 4.575, 10.315], [-3.178, 1.744, 10.34], [-9.247, 1.744, 10.341], [-0.001, 1.765, 10.342], [-6.214, 0.086, 12.228], [-1.539, 2.75, 12.344], [-10.887, 2.751, 12.345], [-9.945, 0.139, 12.702], [-2.483, 0.139, 12.702], [-6.214, 2.755, 13.018], [-0.002, 0.008, 13.163], [-3.806, 2.726, 13.531], [-8.621, 2.726, 13.531], [-7.735, 0.034, 14.245], [-4.693, 0.034, 14.245], [-0.002, 2.758, 14.304], [-10.308, 4.106, 15.035], [-2.12, 4.106, 15.035], [-10.314, 1.409, 15.074], [-2.113, 1.409, 15.074], [-0.002, 0.058, 15.901], [-4.718, 2.745, 15.95], [-7.71, 2.745, 15.95], [-3.764, 0.056, 16.61], [-8.663, 0.056, 16.61], [-0.002, 2.743, 16.936], [-6.214, 0.06, 17.095], [-2.446, 2.769, 17.384], [-9.982, 2.769, 17.384], [-10.923, 0.071, 17.996], [-1.505, 0.071, 17.996], [-6.214, 2.75, 18.023], [-8.314, 1.408, 18.901], [-4.122, 4.1, 18.906], [-4.114, 1.408, 18.901], [-8.306, 4.1, 18.906], [-6.214, 0.073, 19.783], [-10.928, 2.76, 19.801], [-1.5, 2.76, 19.801], [-10.008, 0.065, 20.427], [-2.42, 0.067, 20.427], [-6.214, 2.759, 20.712], [-0.002, 0.03, 21.044], [-8.695, 2.76, 21.193], [-3.733, 2.761, 21.193], [-4.678, 0.081, 21.814], [-7.75, 0.079, 21.814], [-0.003, 2.67, 21.88], [-2.099, 1.395, 22.824], [-10.43, 4.086, 22.753], [-10.33, 1.393, 22.822], [-1.998, 4.088, 22.752]]}}], "run_times": ["structure search with the learned potential PET-MAD (208 atoms): 992 s on 16 vCPUs (AMD EPYC).", "r²SCAN relaxation in our DFT code (208 atoms): 397 s on 16 vCPUs (AMD EPYC).", "r²SCAN single point in our DFT code (208 atoms): 1,896 s on 16 vCPUs (Intel Xeon)."]}